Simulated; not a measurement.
{"formula": "ZnMnIn2F6", "space_group": "Fm-3m", "property": "electronic permittivity and Born charges", "method": {"name": "HSE06 perturbation theory, with the ions held, on the structure from r²SCAN+U (U = 1.7 eV on Mn), in its magnetic order and averaged over that order's domains", "program": "dft", "known_error": "In our tests of HSE06 on 15 magnetic insulators, beside four in which it gave no value or didn't finish, the electronic permittivity was typically 6% from the measured one, and no crystal's mean error was much over 10%, except in two compounds of Eu, whose values were 20 and 51% too high."}, "notes": ["The indices and the reflectance, at normal incidence, hold well below the gap and above the vibrations, and the polarisability is by Clausius and Mossotti's relation.", "The remaining notes are on the crystal's structure and ground state.", "In our tests on five chlorides and bromides, the gap in r²SCAN with a U was up to 1.5 eV too narrow. We have tested no fluoride, whose gap may be several eV too narrow.", "r²SCAN+U can choose the wrong magnetic order, or give one to a crystal that really has none."], "caution": "Some of these results are doubtful; see the notes after them.", "values": {"electronic_permittivity": 3.46, "refractive_index": 1.86, "principal_refractive_indices": [1.861, 1.861, 1.861], "birefringence": 0.0, "reflectance_below_the_gap": 0.091, "electronic_polarisability_Å3_per_formula_unit": 15.7, "electronic_permittivity_tensor": [[3.46, 0, 0], [0, 3.46, 0], [0, 0, 3.46]], "born_charges_e": [{"site": "Zn", "mean": 2.51}, {"site": "Mn", "mean": 2.59}, {"site": "In", "mean": 2.03}, {"site": "F", "mean": -1.53}]}, "structure": {"cell": {"a": 8.356}, "sites": [["Zn", "4a", 0, 0, 0], ["Mn", "4b", 0.5, 0.5, 0.5], ["In", "8c", 0.25, 0.25, 0.25], ["F", "24e", 0.2451, 0, 0]], "relaxed_in": "r²SCAN+U (U = 1.7 eV on Mn)", "starting_structure": "a calculated one from the Alexandria database"}, "ground_state": {"method": "r²SCAN+U", "program": "dft", "energy_above_hull_meV_per_atom": 62, "magnetic_order": "antiferromagnetic"}, "notes_on_the_results": {"notes": ["The structure's stability wasn't tested in HSE06. In r²SCAN+U a vibration at Γ is imaginary, at 42i cm⁻¹."]}, "run_times": {"this_property": ["HSE06 single point (20 atoms, 8 k-points, spin-polarised): 7 s on 16 vCPUs (AMD EPYC).", "HSE06 DFPT permittivity and Born charges with their ground state (20 atoms, 8 k-points, further k-points of its own for the field's response, spin-polarised): 2.3 min on 16 vCPUs (AMD EPYC).", "Together these used 38 vCPU-minutes."]}}